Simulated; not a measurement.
{"formula": "Mg3Ni2", "space_group": "R-3", "property": "relaxed structure and formation energy", "method": {"name": "r²SCAN", "program": "dft", "known_error": "On alloys and other crystals with few anions or none in our tests, it missed measured formation enthalpies by 0.05 eV per atom and volumes by 1.5% on average. Its competing phases and elements may have used any of our builds. Put on one zero, their energies agreed within 0.13 meV per atom in nine of ten, but about one magnetic run in fifty ended in another state."}, "notes": ["The hull is built from a list of measured and predicted phases of these elements, in the same method. Most of those were relaxed by a learned potential and then loosely by DFT, which in a few left the potential's cell as it was.", "In our tests the cohesive energies of 22 transition metals missed by 0.4 eV per atom on average, and a compound carries its elements' errors in proportion.", "The states at the Fermi level are averaged over about 0.1 eV.", "A label such as Mg1 counts that element's sites, in the structure's order.", "The formation energy is relative to hcp Mg and ferromagnetic fcc Ni.", "Our list of phases has no other structure of this formula, so none was compared."], "values": {"formation_energy_eV_per_atom": -0.017, "energy_above_hull_meV_per_atom": 114, "cohesive_energy_eV_per_atom": 2.91, "band_gap_eV": 0.0, "states_at_fermi_level_per_eV_per_atom": 0.5, "unenhanced_sommerfeld_coefficient_mJ_per_K2_per_mol_of_atoms": 1.18, "density_g_per_cm3": 3.93, "volume_Å3_per_atom": 16.07, "magnetic_order": "none", "dimensions_of_bonding": 3, "is_polar": false, "nearest_neighbours_Å": {"Ni–Ni": 2.42, "Mg–Ni": 2.55}, "neighbours": {"Mg1": "6 Ni at 2.55 Å and 2 Mg at 3.04 Å", "Mg2": "6 Ni (3 at 2.56 and 3 at 2.66 Å) and 7 Mg (3 at 3.01, 1 at 3.04 and 3 at 3.33 Å)", "Mg3": "5 Ni at 2.58 to 2.86 Å and 8 Mg at 3.01 to 3.33 Å", "Ni": "1 Ni at 2.42 Å and 8 Mg at 2.55 to 2.86 Å"}, "lowest_mixture_of_other_formulas": [{"formula": "Mg2Ni", "space_group": "P6_222", "share_of_atoms": 0.8, "formation_energy_eV_per_atom": -0.123, "structure_is_from": "the Materials Project"}, {"formula": "MgNi2", "space_group": "P6_3/mmc", "share_of_atoms": 0.2, "formation_energy_eV_per_atom": -0.167, "structure_is_from": "the Materials Project"}], "energy_above_that_mixture_meV_per_atom": 114}, "structure": {"cell": {"a": 7.669, "c": 14.196}, "sites": [["Mg", "3a", 0, 0, 0], ["Mg", "6c", 0, 0, 0.2144], ["Mg", "18f", -0.0033, 0.243, 0.5921], ["Ni", "18f", 0.0343, 0.6106, 0.5666]], "relaxed_in": "r²SCAN", "before_relaxation": {"source": "a guess, made by putting other elements into a known structure and scaling its cell", "space_group": "R-3", "cell": {"a": 7.833, "c": 15.031}, "sites": [["Mg", "3a", 0, 0, 0], ["Mg", "6c", 0, 0, 0.2004], ["Mg", "18f", 0.0083, 0.2616, 0.5942], ["Ni", "18f", 0.0199, 0.6122, 0.5665]]}}, "notes_on_the_results": {"notes": ["DFT reaches this structure both by itself and after a learned potential has taken the relaxation's first steps. No distortion of lower symmetry was looked for, except any that an order of spins or orbitals brings, so the crystal may be unstable against one.", "No lower state came from starting with parallel or opposed spins."]}, "run_times": {"relaxation_and_ground_state": ["The learned potential PET-OMat, first guess at the structure, which DFT may not use (15 atoms): 9 s on 4 vCPUs (AMD EPYC).", "r²SCAN single point, 3 runs (15 atoms): from 17 s (50 k-points, spin-polarised) to 22 s (162 k-points, light settings) on 4 vCPUs (Intel Xeon), summing to 58 s.", "r²SCAN single point, 9 runs: from 8 s (30 atoms, 81 k-points, spin-polarised, light settings) to 36 s (15 atoms, 162 k-points, spin-polarised, light settings) on 16 vCPUs, summing to 2.9 min.", "r²SCAN relaxation, 2 runs (15 atoms, 5 steps): 7 s (4×4×4 k-mesh) and 9 s (162 k-points) on 16 vCPUs (AMD EPYC).", "r²SCAN single point with band energies (15 atoms, 175 k-points, bands at 172 k-points): 12 s on 16 vCPUs (AMD EPYC).", "Together these used 58 vCPU-minutes."]}}